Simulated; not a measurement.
{"formula": "LaY2ScSe6", "space_group": "R3", "property": "refractive index and optical absorption", "method": {"name": "r²SCAN+rVV10 by independent particles, moved to HSE06's gap, without excitons, local fields, phonons or spin–orbit coupling", "program": "dft", "known_error": "In our tests on 54 crystals with direct gaps over 1.2 eV, it missed the refractive index measured below the gap by 3% on average, while Abbe numbers were about a quarter too high, and absorption near the edge was often only half the measured."}, "notes": ["r²SCAN+rVV10 misplaces the f levels of La, so the transitions from or to them are unreliable.", "The onsets share the error of HSE06's gap. In our tests on 150 semiconductors to which it gave 1 to 4 eV, HSE06 missed the measured gap by 0.3 eV on average, and was up to about 1 eV too narrow in ionic ones.", "The remaining notes are on the crystal's structure and ground state.", "The gap in r²SCAN+rVV10 is typically 20 to 30% too narrow, by our tests."], "caution": "Some of these results are doubtful; see the notes after them.", "structure": {"cell": {"a": 7.167, "c": 19.195}, "sites": [["La", "3a", 0, 0, 0], ["Y", "3a", 0, 0, 0.2009], ["Y", "3a", 0, 0, 0.7089], ["Sc", "3a", 0, 0, 0.5116], ["Se", "9b", 0.0081, 0.3584, 0.7744], ["Se", "9b", 0.055, 0.6898, 0.2715]], "relaxed_in": "r²SCAN+rVV10", "starting_structure": "a calculated one from the Alexandria database"}, "values": {"refractive_index_at_long_wavelengths": 2.55, "electronic_permittivity": 6.49, "refractive_index_at_589_nm": 2.78, "refractive_index_at_589_nm_by_polarisation": {"across c": 2.78, "along c": 2.77}, "birefringence_at_long_wavelengths": 0.021, "birefringence_at_589_nm": 0.015, "abbe_number": 7.7, "onset_of_direct_absorption_at_1_per_μm_eV": 2.96, "onset_above_band_gap_eV": 0.25, "onset_of_direct_absorption_at_10_per_μm_eV": 3.06, "direct_absorption_at_589_nm_per_μm": 0, "efficiency_of_an_ideal_solar_cell_0.5_μm_thick_by_direct_absorption_percent": 4.7}, "ground_state": {"method": "r²SCAN+rVV10", "program": "dft", "energy_above_hull_meV_per_atom": 90, "magnetic_order": "none"}, "notes_on_the_results": {"notes": ["Every transition is moved up by 0.59 eV, which makes the least direct gap 2.91 eV, as in HSE06. The band gap in HSE06 is 2.72 eV, and without phonons nothing is absorbed between the two.", "The transition across r²SCAN+rVV10's least direct gap, at Γ, is weak: its Kane energy 2|p|²/m is 0.69 eV, as a mean over polarisations (0.00 across c and 2.1 along c). The first transition at that point whose mean Kane energy is 1 eV or more lies 0.49 eV higher.", "The polarisations' onsets lie close together: their spread, from where one reaches 1 per μm to where all do, is 0.08 eV.", "Up to 10 eV, the mean ε₂, smoothed by 0.1 eV, has peaks of 8.6 at 4.1 eV and 7.6 at 6.9 eV.", "Sunlight (AM1.5G) offers 3.8 mA/cm² above the band gap of 2.72 eV, of which a film 500 nm thick on a mirror, with no reflection at its front, absorbs 2.1 by direct transitions. With only the radiative loss of a perfect absorber with that gap, a film's efficiency would be 4.7%.", "Spin–orbit coupling, which is left out, narrows the band gap by 0.10 eV, and may move the onsets by as much."]}, "run_times": {"this_property": ["HSE06 single point with band energies (10 atoms, 50 k-points, bands at 4 k-points): 46 s on 16 vCPUs (AMD EPYC).", "r²SCAN+rVV10 single point with independent-particle optics (10 atoms, 4×4×4 k-mesh, 148 bands, k·p interpolation between the k-points): 56 s on 4 vCPUs (AMD EPYC).", "r²SCAN+rVV10 single point with independent-particle optics (10 atoms, 4×4×4 k-mesh, 1 k-point for the optics, 46 empty bands): 46 s on 4 vCPUs (AMD EPYC).", "Together these used 19 vCPU-minutes."]}}